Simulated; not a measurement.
{"formula": "AgHg2AlTe4", "space_group": "I-42m", "property": "point defect", "of": {"defect": "F on Te's site"}, "method": {"name": "r²SCAN+rVV10 supercell at one k-point, searched from several starting structures in PBEsol, corrected for its size, and set against HSE06's band edges", "program": "VASP 6.6.1, with our DFT code for the band edges and the permittivity, and pydefect 0.10.1 for the correction", "known_error": "Twenty donors' levels were 0.15 eV from measured ones on average, but the seven deeper than 0.1 eV were 0.4 off and the worst 1.4; formation energies were 0.5 eV off for Schottky and Frenkel pairs, nearly all in halides, and a like calculation of neutral oxygen vacancies was 0.8 eV off."}, "notes": ["Charges from +1 to −3 were calculated, in a supercell of 48 atoms whose images lie 11.9 Å apart. There, at one mean-value k-point, away from Γ, VASP relaxed 22 defect structures with PBEsol, and then, with r²SCAN+rVV10, the best at each charge that the defect held. A relaxation stops, often at its first step in the second functional, once it is predicted to gain under 4 meV more in the first or 8 meV in the second, and that gain is counted. One that runs out of steps may have up to 50 meV left. The size correction (after Kumagai and Oba) uses a static permittivity of 14.5 to 18.3 by axis.", "F₂ is taken as no richer than at 1000 K and 1 bar, and all else is at 0 K.", "Only the nearest neighbours are listed, so longer bonds may be left out.", "The remaining notes are on the crystal's structure and ground state.", "The ground state's two gaps alone don't show whether spin–orbit coupling has inverted the bands.", "r²SCAN+rVV10 puts Cu's and Ag's filled d levels too high, so such a compound's gap is typically 0.6 to 1.1 eV too narrow, and can close.", "With spin–orbit coupling a gap in r²SCAN+rVV10 is usually too narrow, unless the bands are inverted, so it needn't be nearer the real one than the gap without."], "values": {"host_band_gap_eV": 0.97, "stable_charges": [1, -1], "transition_levels": [{"charges": "+1/-1", "above_valence_band_eV": 0.55, "below_conduction_band_eV": 0.42}], "formation_energy_with_fermi_level_at_valence_band_top_eV": {"+1": 1.11, "-1": 2.21, "-2": 3.65, "-3": 4.82}, "formation_energy_with_fermi_level_in_mid_gap_eV": 1.6, "growth_for_these_energies": {"favours_the_defect": "most", "chemical_potentials_from_elements_at_0_K_eV": {"F": -4.89, "Te": -0.31}, "in_equilibrium_with": ["solid HgTe from the Materials Project", "solid AgAlTe₂ from the Materials Project", "solid Ag₃Hg from the Materials Project", "solid AlF₃ from the Materials Project", "solid HgAl₂Te₄ from the Materials Project"]}}, "structure": {"cell": {"a": 6.433, "c": 12.531}, "sites": [["Ag", "2a", 0, 0, 0], ["Hg", "4d", 0, 0.5, 0.25], ["Al", "2b", 0, 0, 0.5], ["Te", "8i", 0.2401, 0.2401, 0.3834]], "relaxed_in": "r²SCAN+rVV10", "starting_structure": "a calculated one from the Alexandria database"}, "ground_state": {"method": "r²SCAN+rVV10", "program": "our DFT code", "energy_above_hull_meV_per_atom": 2, "magnetic_order": "none"}, "notes_on_the_results": {"notes": ["Aligned by the mean electrostatic potential, HSE06's valence-band top lies 0.25 eV below r²SCAN+rVV10's, and its conduction-band bottom 0.19 eV above r²SCAN+rVV10's, whose gap is 0.53 eV with the supercell's settings. These values leave out spin–orbit coupling, which narrows the ground state's gap by 0.21 eV. Unless it is said below, a deep level stays put while those edges move, so its depth changes by that edge's shift.", "The level (+1/−1) takes more than one electron at once (negative U), and there the charge 0 lies 0.42 eV higher by a hydrogen-like estimate.", "At a charge of +1, it has 1 Al at 1.67 Å, where Te had 1 Al at 2.63 Å, 1 Ag at 2.78 Å and 2 Hg at 2.82 Å (of which 1 Ag is now 3.70 Å away and 2 Hg are now 3.86 to 3.93 Å away), and lies 0.9 Å off the site. At a charge of −1, it has 1 Al at 1.68 Å and 2 Hg at 2.86 to 2.93 Å, where Te had 1 Al at 2.63 Å, 1 Ag at 2.78 Å and 2 Hg at 2.82 Å (of which 1 Ag is now 3.61 Å away), and lies 1.2 Å off the site, and 2 Hg atoms have moved 1.6 Å off their sites.", "At a charge of −3 it or the atoms near it can rearrange, but the best such structure that was found misses being stable by 0.67 eV where it comes nearest: it has 1 Al at 1.71 Å and 1 Ag at 2.90 Å, where Te had 1 Al at 2.63 Å, 1 Ag at 2.78 Å and 2 Hg at 2.82 Å (of which 2 Hg are now 3.13 Å away), and lies 2.0 Å off the site, and 2 Hg atoms have moved 1.8 to 2.1 Å off their sites.", "These energies put the crystal 2 meV per atom above its competing phases of other formulas, which is within the functional's error, so it is taken as level with them, which narrows the chemical potentials' range or fixes them."]}, "run_times": {"this_property": ["Our DFT code, r²SCAN single point, 2 runs (8 atoms): 5 s (32 k-points) and 15 s (147 k-points) on 4 vCPUs (AMD EPYC).", "Our DFT code, r²SCAN single point with band energies, 3 runs (8 atoms): from 11 s (75 k-points, bands at 4 k-points) to 24 s (5×5×5 k-mesh, bands at 61 k-points) on 4 vCPUs (AMD EPYC), summing to 50 s.", "Our DFT code, HSE06 single point with band energies (8 atoms, 75 k-points, bands at 2 k-points): 68 s on 16 vCPUs (AMD EPYC).", "Our DFT code, HSE06 single point (8 atoms, 75 k-points): 53 s on 16 vCPUs (AMD EPYC).", "Our DFT code, r²SCAN DFPT Γ-point phonons, permittivity and Born charges with their ground state (8 atoms, 147 k-points, further k-points of its own for the field's response): 84 s on 16 vCPUs (AMD EPYC).", "pydefect, finite-size charge corrections, 24 runs: 2 to 3 s each on 4 vCPUs (AMD EPYC), summing to 52 s.", "Its runs, timed or not, include those on the perfect crystal, and any on an element, but not those behind its hull of competing phases."]}}